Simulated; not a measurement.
{"formula": "Li3HoSb2", "space_group": "P-3m1", "property": "electric field gradients and quadrupole couplings", "method": {"name": "r²SCAN", "program": "our DFT code", "known_error": "In our tests on 74 crystals, 83 quadrupole couplings of various elements lay typically 10% from the measured ones, and within 25% four times in five, though small ones can be far off."}, "notes": ["The gradients are for atoms at rest. Vzz is the tensor's principal value of largest size. A coupling is the size of eQVzz/h, for the isotope's tabulated quadrupole moment Q (Stone, IAEA, INDC(NDS)-0833, 2021). A site's number counts its element's sites in the structure's order.", "Spin–orbit coupling is left out, which can move the gradients at and beside Sb. In our tests it moved some heavy elements' by next to nothing, and Bi's in Bi₂Se₃ by over half.", "In our tests on five metals of lanthanides with 4f in the core, each relaxed in both codes, our DFT code's and VASP's gradients at atoms other than the lanthanide and Pt differed by up to a quarter, and small ones and their asymmetries by more.", "Any hyperfine field from the 4f moments of Ho is left out.", "The remaining notes are on the crystal's structure and ground state.", "Ho is calculated as trivalent, with its 4f electrons held in the core, so their moment and levels are left out. Its PAW file is pslibrary's, regenerated with an added f projector that was set by agreement with VASP.", "The ground state's values with spin–orbit coupling are our DFT code's without it, plus the changes that VASP finds in r²SCAN, since our DFT code can't add it with our PAW files that hold 4f electrons in the core."], "caution": "Some of these results are doubtful; see the notes after them.", "values": {"sites": {"Li1": {"Vzz_1e21_V_per_m2": -0.02}, "Li2": {"Vzz_1e21_V_per_m2": 0.01}, "Ho": {"Vzz_1e21_V_per_m2": null}, "Sb": {"Vzz_1e21_V_per_m2": 0.53, "asymmetry": 0.0, "Vzz_axis": "along c (towards a neighbouring Li)", "isotope": "121Sb", "quadrupole_coupling_size_MHz": 6.98, "highest_NQR_line_MHz": 2.09}}}, "structure": {"cell": {"a": 4.519, "c": 7.15}, "sites": [["Li", "1a", 0, 0, 0], ["Li", "2d", "1/3", "2/3", 0.1478], ["Ho", "1b", 0, 0, 0.5], ["Sb", "2d", "1/3", "2/3", 0.7469]], "relaxed_in": "r²SCAN", "starting_structure": "a calculated one from the Materials Project"}, "ground_state": {"method": "r²SCAN", "program": "our DFT code", "energy_above_hull_meV_per_atom": 0, "magnetic_order_without_4f_moments": "none"}, "notes_on_the_results": {"notes": ["In 10²¹ V/m², Vzz comes out as −2.7 (asymmetry 0.00) at Ho. That isn't given as a value, since the 4f electrons are frozen as a round shell, which leaves out their own gradient.", "By Löwdin's projections, Sb's p orbital along the axis of Vzz holds 1.49 electrons, and the two across it 1.49 each on average. These counts move charge from anions to cations, so they compare only between sites with like neighbours, and to about 0.03 electron. In our tests an imbalance of under 0.2 electron followed the gradient poorly.", "At Li1 and Li2, a coarser mesh of k-points may change the gradient by up to a quarter, or by 0.04 × 10²¹ V/m² where it is small.", "At Li1 the asymmetry comes out as 0.00, and 7Li's coupling and highest NQR line as 0.024 and 0.012 MHz. Only Vzz is given as a value, and it shows only that the gradient is near zero, since in a metal so small a one may be mostly the k-mesh's noise.", "At Li2 the asymmetry comes out as 0.00, and 7Li's coupling and highest NQR line as 0.011 and 0.005 MHz. Only Vzz is given as a value, and it shows only that the gradient is near zero, since in a metal so small a one may be mostly the k-mesh's noise.", "The remaining notes are on the crystal's structure and ground state.", "The ground state's bands, in r²SCAN, touch or overlap only slightly, and that functional can close a real gap."]}, "run_times": {"this_property": ["Our DFT code, r²SCAN single point with electric field gradients (6 atoms, 3,600 k-points): 5 s on 16 vCPUs (AMD EPYC).", "Our DFT code, r²SCAN single point with electric field gradients (6 atoms, 1,728 k-points): 12 s on 4 vCPUs (AMD EPYC).", "Our DFT code, r²SCAN single point (6 atoms, 847 k-points): 10 s on 4 vCPUs (AMD EPYC).", "Together these used 2.8 vCPU-minutes."]}}